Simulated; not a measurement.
{"film": "hydrogenated amorphous carbon (a-C:H) with 36% H", "guest": "V", "method": "Plane-wave PAW DFT in our DFT code, at Γ, in fixed periodic cells with one added atom of the guest. Many starts were proposed by a learned potential, and r²SCAN found every structure here, with a cutoff of 330 eV, coarse grids and a held total spin. Energies are single points at those structures, with a free spin and the program's search for lower electronic states, in r²SCAN, r²SCAN+rVV10 and PBEsol at 570 eV, and in HSE06 and DD-PBE0 at 510 eV. (The cutoffs are smooth, and the program's warnings quote their upper ends, 10% higher.) Another method may prefer another site, spin or path than r²SCAN's. DD-PBE0 is PBE0 with 1/ε∞ of exact exchange, here 0.27. A full shell with a wide gap was tested for a magnetic state only in r²SCAN. There is no spin–orbit coupling, and no thermal or zero-point term. A cell's highest filled and lowest empty Kohn–Sham levels are given where they lie at the guest, shifted for its images, which can put them outside the gap.", "cells": "The film is modelled by 5 periodic cells, with no surface, which were chosen from 12 for a low energy and a wide gap. Each was built from chosen groups, with no dangling bond, by Wooten, Winer and Weaire's bond switching on our own rough springs, at a chosen 1.75 g/cm³, so its chemistry is assumed, and a deposited film has more defects. The learned potential PET-MAD-S 1.6 then relaxed each, with or without a brief anneal, and kept whichever of 20 or more local disturbances lowered it, and r²SCAN+rVV10 relaxed it to zero stress. This record uses 2 of them.", "check_against_measurements": "We found no measured energy of solution or charge level to check these against. Ten ions' bonds in silica, two silicate glasses and As₂Se₃ were a mean of 3.7% from those in X-ray absorption, and mostly too long, which missed our mark of 3%. The measured ions have compensating charges nearby, which these lack, and six are in a glass of another composition.", "known_errors": "Cells scatter by a median 0.14 eV, and in 10 trials another seed's first search moved the stablest energy by a mean of 0.15 eV (each about 6% of a typical one), and at worst by 0.65 eV. In cells four times as large, 9 energies at charge +1 moved by a mean of 0.02 eV (about 1%), 16 at +2 by 0.10 eV (2%), and 10 at higher charges by 0.25 eV (5%), and at worst by 0.53 eV. About a tenth of charged sites have a potential that is centred away from the guest, and can be further off. VASP's r²SCAN, at the same structures, differed from 21 energies of solution by a mean of 0.04 eV (1.5%). A search twice as hard found a site over 0.1 eV lower for 16 of 81 charges, and ended that much higher for 3. Real films have rarer and deeper sites, and other defects, than a few small cells do, and their density may differ.", "film_alone": {"atoms_in_a_cell": {"C": 96, "H": 54}, "density_g_per_cm3": 1.75, "r²SCAN_permittivity_at_Γ_as_a_median_of_three_cells": {"static": 3.82, "optical": 3.73}, "gap_at_Γ_eV": {"r²SCAN": 2.42, "r²SCAN+rVV10": 2.41, "PBEsol": 2.22, "HSE06": 3.15, "DD-PBE0": 4.03}}, "definitions": "An energy of solution is that of moving one atom from its own crystal (bcc V, relaxed in each semilocal method on a dense mesh), or from the vacuum, to the lowest site found in a cell. Any electrons go to or from the middle of that method's gap. A real contact sets another Fermi level, and each eV higher adds the charge × 1 eV, so a negative energy needn't mean that the metal dissolves. A charge is the whole cell's, and needn't be the guest's oxidation state. Its images are corrected by Kumagai and Oba's scheme. Charges from 0 to +2 were tried. A learned potential relaxed over 100 starts in a cell, in its voids and its bonds, and at each charge r²SCAN relaxed the lowest few and some others. In cell 1 r²SCAN also started from low sites found there for Fe. The guest replaces no atom, so a slow reaction with the film could end lower. A charge has values only if r²SCAN leaves no loose electron, hole or spin in the film in at least half of the cells, though the film's own bonds may take up or give a pair of electrons. A level under 0 or over the gap lies in a band. Two of the film's atoms count as bonded up to 0.33 Å over their covalent radii's sum, unless both are Si, Ge, B or P and they share two or more N, O or C neighbours. A bond is listed as broken or made only if their distance also changes by over 0.5 Å, and a metal's contacts with metals, Si or Ge aren't listed.", "stablest_charge_at_mid-gap": {"r²SCAN": "0", "r²SCAN+rVV10": "0", "PBEsol": "0", "HSE06": "0", "DD-PBE0": "0"}, "its_mean_energy_of_solution_eV": {"from_its_crystal": {"r²SCAN": 0.79, "r²SCAN+rVV10": 0.73, "PBEsol": 1.4}, "from_the_free_atom": {"r²SCAN": -3.86, "r²SCAN+rVV10": -4.18, "PBEsol": -4.58, "HSE06": -3.39, "DD-PBE0": -3.38}}, "references'_moments_μB": {"the_free_atom": 5.0}, "mean_charge_levels_over_the_valence_edge_eV": {"r²SCAN": {"+2/+1": -1.09, "+1/0": 0.67}, "r²SCAN+rVV10": {"+2/+1": -1.09, "+1/0": 0.67}, "PBEsol": {"+2/+1": -1.14, "+1/0": 0.7}, "HSE06": {"+2/+1": -0.77, "+1/0": 1.09}, "DD-PBE0": {"+2/+1": -0.35, "+1/0": 1.54}}, "methods_agree_on": {"the_stablest_charge": true, "the_sign_from_its_crystal": true, "the_sign_from_the_free_atom": true}, "by_charge": {"0": {"mean_from_its_crystal_eV": {"r²SCAN": 0.79, "r²SCAN+rVV10": 0.73, "PBEsol": 1.4}, "mean_from_the_free_atom_eV": {"r²SCAN": -3.86, "r²SCAN+rVV10": -4.18, "PBEsol": -4.58, "HSE06": -3.39, "DD-PBE0": -3.38}, "r²SCAN_lowest_sites": {"cell 1": {"from_its_crystal_eV": 1.39, "film's_bonds_changed": {"broken": {"C–C": 1}}, "neighbours_Å": "C 2.15, C 2.15, C 2.23, C 2.25, C 2.34, H 2.40", "guest's_Bader_charge_e": 1.26, "cell's_moment_μB": 3.0, "guest's_Hirshfeld_moment_μB": 2.49, "highest_filled_level": {"over_the_film's_valence_edge_eV": 0.72, "share_on_the_guest": 0.59}, "lowest_empty_level": {"over_the_film's_valence_edge_eV": 2.15, "share_on_the_guest": 0.26}, "atoms_within_3.6_Å_of_the_guest_xyz": "C -0.83 0.99 -1.71; C 1.78 1.15 0.37; C 0.55 0.09 2.16; H 1.01 1.92 0.55; C 1.74 0.19 1.41; C -0.66 -1.75 1.39; H 2.00 -1.19 -0.59; H -2.33 0.60 0.71; C -0.03 -2.50 0.45; H -1.90 0.75 -1.61; H 0.01 0.94 2.56; H -0.50 0.59 -2.67; C 0.27 -1.33 2.56; C -2.04 -1.38 1.56; H -0.53 -2.88 -0.44; C -0.58 2.44 -1.59; C -2.67 -0.21 1.35; C 2.42 -1.87 0.16; C 2.57 -1.09 1.55; C 1.38 -2.82 0.82; C 2.84 1.68 -0.57; H 2.64 1.35 -1.59; C 1.57 -2.11 2.20; H -2.12 2.86 -0.22"}, "cell 2": {"from_its_crystal_eV": 0.19, "film's_bonds_changed": {"broken": {"C–C": 3, "C–H": 3}, "made": {"C–C": 4, "C–H": 3}}, "neighbours_Å": "C 2.13, C 2.16, C 2.19, C 2.22, C 2.24", "guest's_Bader_charge_e": 1.25, "cell's_moment_μB": 3.0, "guest's_Hirshfeld_moment_μB": 2.31, "lowest_empty_level": {"over_the_film's_valence_edge_eV": 1.71, "share_on_the_guest": 0.4}, "atoms_within_3.6_Å_of_the_guest_xyz": "C 0.24 -1.48 1.51; C 1.79 1.01 -0.69; C 1.31 -1.64 0.60; C 0.78 1.35 -1.58; C 1.62 1.40 0.66; C -0.94 -2.05 0.91; C 0.77 -2.26 -0.56; C -0.23 2.23 -1.11; H 0.12 -0.39 -2.67; H -1.72 0.02 2.14; C -0.58 -2.67 -0.28; H 2.52 0.32 -1.05; C 0.79 0.47 -2.81; C 0.91 2.65 0.96; C 2.15 0.93 1.89; H -3.02 0.32 0.02; C -0.05 3.04 0.07; H -1.92 0.71 -2.33; H 1.34 -2.49 -1.44; C 2.69 -1.45 1.18; H 1.80 0.04 -2.88; C 0.44 -1.57 2.98; C -2.27 -2.00 1.59; C -2.11 -0.90 2.59; C 2.63 -0.41 2.31"}}}, "+1": {"mean_from_its_crystal_eV": {"r²SCAN": 1.33, "r²SCAN+rVV10": 1.26, "PBEsol": 1.81}, "mean_from_the_free_atom_eV": {"r²SCAN": -3.32, "r²SCAN+rVV10": -3.65, "PBEsol": -4.17, "HSE06": -2.91, "DD-PBE0": -2.92}, "r²SCAN_lowest_sites": {"cell 1": {"from_its_crystal_eV": 2.16, "charge_correction_in_that_eV": 0.5, "film's_bonds_changed": "none", "neighbours_Å": "C 2.00, C 2.09, C 2.09, C 2.25, C 2.34, C 2.69", "guest's_Bader_charge_e": 1.32, "cell's_moment_μB": 2.0, "guest's_Hirshfeld_moment_μB": 1.85, "highest_filled_level": {"over_the_film's_valence_edge_eV": -0.83, "share_on_the_guest": 0.26}, "atoms_within_3.6_Å_of_the_guest_xyz": "C 1.42 0.19 1.39; C 1.58 -1.13 0.76; C -0.41 -0.98 -1.80; C 1.92 1.10 0.40; C 0.30 0.64 2.17; C 1.10 2.06 -0.18; H -1.28 -0.34 -2.01; C -0.30 1.85 1.90; C -0.91 -2.52 0.25; C 0.78 -0.83 -2.45; C -0.63 -2.37 -1.26; C 0.04 2.69 0.67; H -2.79 -0.65 -0.15; H -0.06 0.04 3.00; C 2.89 -1.07 -0.04; C 1.30 -2.39 1.48; C -2.00 -2.21 1.01; C -1.20 2.91 -0.21; H 0.48 1.12 -2.92; C 3.17 0.50 -0.17; H -0.99 2.79 -1.27; C 1.67 -2.05 -2.22; C 0.26 -3.33 0.88; H 0.93 2.46 -2.30; C 1.49 2.83 -1.44; C -3.20 -1.38 0.54; C 0.69 -3.10 -1.55"}, "cell 2": {"from_its_crystal_eV": 0.5, "charge_correction_in_that_eV": 0.49, "film's_bonds_changed": {"broken": {"C–C": 3, "C–H": 3}, "made": {"C–C": 4, "C–H": 3}}, "neighbours_Å": "H 2.17, C 2.19, C 2.21, C 2.23, C 2.24, C 2.27, C 2.27, C 2.34", "guest's_Bader_charge_e": 1.26, "cell's_moment_μB": 2.0, "guest's_Hirshfeld_moment_μB": 2.51, "highest_filled_level": {"over_the_film's_valence_edge_eV": -1.12, "share_on_the_guest": 0.52}, "atoms_within_3.6_Å_of_the_guest_xyz": "H 0.20 0.05 -2.16; C 0.97 -1.97 0.00; C 1.48 -1.22 1.10; C 0.86 1.80 -1.00; C 0.39 -0.99 1.97; C -0.78 -1.60 1.41; C 1.80 1.39 -0.06; C -0.41 -2.29 0.25; C 0.90 0.93 -2.24; H 2.49 0.63 -0.37; H -1.78 1.21 -1.79; C -0.06 2.79 -0.61; H 1.57 -2.28 -0.83; C 1.79 1.93 1.21; H 1.90 0.48 -2.28; H -2.87 0.81 0.54; H -1.56 0.51 2.62; C -2.11 -1.51 2.10; C 2.85 -0.96 1.67; C -3.47 -0.08 0.36; C 0.11 3.54 0.58; C -1.64 2.10 -2.41"}}}, "+2": {"mean_from_its_crystal_eV": {"r²SCAN": 3.63, "r²SCAN+rVV10": 3.56, "PBEsol": 4.06}, "mean_from_the_free_atom_eV": {"r²SCAN": -1.02, "r²SCAN+rVV10": -1.35, "PBEsol": -1.92, "HSE06": -0.56, "DD-PBE0": -0.55}, "r²SCAN_lowest_sites": {"cell 1": {"from_its_crystal_eV": 4.4, "charge_correction_in_that_eV": 1.82, "film's_bonds_changed": "none", "neighbours_Å": "C 2.08, C 2.13, C 2.26, C 2.44", "guest's_Bader_charge_e": 1.35, "cell's_moment_μB": 3.0, "guest's_Hirshfeld_moment_μB": 2.48, "atoms_within_3.6_Å_of_the_guest_xyz": "C 1.70 0.25 1.17; C 0.00 -0.85 -1.95; C 0.66 0.73 2.03; C 2.01 -1.03 0.69; H -0.86 -0.22 -2.20; C -0.53 -2.38 0.09; H -2.44 -0.51 -0.33; C 2.24 1.18 0.19; C 0.09 1.97 1.78; C 1.48 2.19 -0.32; C -0.25 -2.25 -1.42; C -1.62 -2.05 0.87; C 0.41 2.78 0.53; H 0.35 0.15 2.89; C 1.17 -0.75 -2.65; C -0.84 2.96 -0.34; C -2.84 -1.25 0.39; C 1.68 -2.30 1.36; H -0.64 2.83 -1.40; C 0.64 -3.22 0.73; C 3.24 -0.97 -0.19; H 0.89 1.20 -3.06; H -3.03 0.55 1.62; C 3.50 0.59 -0.33"}, "cell 2": {"from_its_crystal_eV": 2.87, "charge_correction_in_that_eV": 1.78, "film's_bonds_changed": {"broken": {"C–C": 3, "C–H": 3}, "made": {"C–C": 4, "C–H": 3}}, "neighbours_Å": "H 2.19, C 2.21, C 2.21, C 2.23, C 2.23, C 2.25, C 2.27, C 2.36", "guest's_Bader_charge_e": 1.32, "cell's_moment_μB": 3.0, "guest's_Hirshfeld_moment_μB": 2.4, "highest_filled_level": {"over_the_film's_valence_edge_eV": -2.31, "share_on_the_guest": 0.45}, "atoms_within_3.6_Å_of_the_guest_xyz": "H 0.21 0.02 -2.18; C 0.99 -1.97 -0.03; C 1.49 -1.23 1.08; C 0.88 1.77 -1.03; C 0.40 -1.02 1.95; C 1.79 1.35 -0.07; C -0.77 -1.62 1.39; C -0.39 -2.31 0.24; H 2.49 0.60 -0.38; C 0.92 0.89 -2.26; H -1.77 1.17 -1.81; C 1.76 1.88 1.21; C -0.02 2.78 -0.65; H 1.59 -2.27 -0.87; H -2.85 0.79 0.52; H 1.91 0.44 -2.30; H -1.54 0.50 2.60; C -2.10 -1.53 2.07; C 2.86 -0.98 1.65; C -3.44 -0.10 0.33; C 0.13 3.53 0.55; C -1.63 2.07 -2.43; C 1.05 3.10 1.47"}}}}, "doubts": ["Some of these results are doubtful; see the notes after them."], "notes_on_the_results": {"doubts": ["No lower charge than the stablest was tried.", "At charge 0 in cell 1, a site that was lower only by the film's own settling was passed over.", "At charge 0 in cell 2, the film ends 1.25 eV lower in r²SCAN once the guest is taken out again, and that gain isn't counted.", "At charge +1 in cell 2, in PBEsol, a hole lies in the film, or in a new bond between its anions.", "At charge +1 in cell 2, the film ends 1.25 eV lower in r²SCAN once the guest is taken out again, and that gain isn't counted.", "At charge +2 in cell 2, in r²SCAN, r²SCAN+rVV10, PBEsol, HSE06 and DD-PBE0, a hole lies in the film, or in a new bond between its anions.", "At charge +2 in cell 2, the film ends 1.25 eV lower in r²SCAN once the guest is taken out again, and that gain isn't counted."]}, "run_times": ["the guest's starting places, by geometry alone, 2 runs: 16 to 22 s each on 4 vCPUs (AMD EPYC 9755).", "relaxations with a learned potential, and not DFT, 12 runs (151 atoms): 7 to 28 s each on one shared H100.", "relaxations at each charge, in r²SCAN at the searches' cutoff, in our DFT code, 2 runs (151 atoms): 165 to 199 s each on one H100.", "relaxations at each charge, in r²SCAN at the searches' cutoff, in our DFT code, 5 runs (151 atoms): 228 to 1,806 s each on 4 vCPUs (AMD EPYC 9755).", "single points in r²SCAN, then r²SCAN+rVV10, then PBEsol, with the search for lower states, in our DFT code, 8 runs (150 to 151 atoms): 64 to 289 s each on 8 vCPUs (AMD EPYC, AMD EPYC 9755).", "single points in HSE06, then DD-PBE0, with the search for lower states, in our DFT code, 2 runs (150 atoms): 14 s each on one H200.", "relaxations of the film with the guest taken out, in r²SCAN at the searches' cutoff, in our DFT code, 5 runs (150 atoms): 67 to 288 s each on 4 vCPUs (AMD EPYC 9755).", "single points in r²SCAN, with the search for lower states, in our DFT code, 3 runs (150 atoms): 66 to 263 s each on 8 vCPUs (AMD EPYC 9755).", "single points in HSE06, then DD-PBE0, with the search for lower states, in our DFT code, 6 runs (151 atoms): 28 to 46 s each on one H100.", "the free atom in r²SCAN, in our DFT code (1 atoms): 92 s on 8 vCPUs (AMD EPYC).", "the free atom in r²SCAN+rVV10, in our DFT code (1 atoms): 97 s on 8 vCPUs (AMD EPYC).", "the free atom in PBEsol, in our DFT code (1 atoms): 85 s on 8 vCPUs (AMD EPYC).", "the free atom in HSE06, in our DFT code (1 atoms): 114 s on 8 vCPUs (AMD EPYC).", "the free atom in DD-PBE0, in our DFT code (1 atoms): 176 s on 8 vCPUs (AMD EPYC 9755).", "the guest's own crystal, relaxed in r²SCAN, in our DFT code (1 atoms): 15 s on 8 vCPUs (AMD EPYC).", "the guest's own crystal, relaxed in r²SCAN+rVV10, in our DFT code (1 atoms): 14 s on 8 vCPUs (AMD EPYC).", "the guest's own crystal, relaxed in PBEsol, in our DFT code (1 atoms): 9 s on 8 vCPUs (AMD EPYC)."]}